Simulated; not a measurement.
{"material": "amorphous SiO₂/largely crystalline HfO₂ with an oxide layer of 75% B and 25% Ga", "family": "dipole layers between amorphous silica and largely crystalline hafnia", "design": {"dopant": "B", "codopant": "Ga", "share": 25}, "added_cations_1e14_per_cm2": {"B": 5.44, "Ga": 1.81}, "method": "Learned potentials made this structure. NEP89 quenched the two films, and PET-MAD relaxed them, and then, with every mass set to 25 u, melted the middle of the stack at 5000 K, held it at 3200 K for 4.5 ps, cooled it to 1400 K in 9 ps and then to 100 K, and relaxed it. r²SCAN at 500 eV (PAW, Γ point, dipole correction) then relaxed it for up to 12 steps, towards 0.12 eV/Å. Atoms tagged 0 stayed where the potentials put them, and those tagged 2 moved as one body. The undoped stacks' and crystalline oxides' values were calculated beforehand in the DFT code, with the same PAW files. A threshold shift is the vacuum step of a blank, which is the same stack with a layer of HfO₂, less this stack's.", "check_against_measurements": "This method missed its check: for six elements, differences between mean shifts were 0.32 V off, where 0.25 was allowed and predicting no change gives 0.44. That supports a large change's direction, and not its size. The other quantities are unchecked. No measured shift was compared for B. No measured shift was compared for Ga.", "limits": "There is no silicon channel, gate metal or fixed charge, and the layer was put at the interface by hand. The potentials have no explicit long-range electrostatics. PET-MAD's energies favour large dipoles more than r²SCAN's do, so it probably exaggerates differences between layers. The slab's free faces can set its gap. The melt's height is fixed by an assumed volume for each oxide, which the added thickness mostly repeats.", "note": "This is one small glass. Its step scatters from glass to glass by 0.6 to 1.2 V, depending on the layer, so only the mean of many is a prediction. A state's shares are as the DFT code divides it among the atoms, and another division would give other shares.", "zero_of_the_shifts": "The blank only adds HfO₂ to HfO₂, which should shift nothing, yet its vacuum step lies 0.26 ± 0.05 V from that of the stack with no layer, for an unknown cause. So the zero of these shifts is unsure by about that much, and those from the blank were mostly more negative than the measured ones.", "threshold_shift_of_all_cells_V": {"mean": 0.026, "standard_error": 0.08, "cells": 128, "mean_from_the_stack_with_no_layer": 0.29}, "r2SCAN": {"vacuum_step_hafnia_less_silica_eV": -1.027, "slab_gap_eV": 4.463, "highest_filled_state_shares": {"Si": 0.0, "O": 0.95, "Hf": 0.05, "B": 0.0, "Ga": 0.0}, "lowest_empty_state_shares": {"Si": 0.0, "O": 0.4, "Hf": 0.6, "B": 0.0, "Ga": 0.0}, "threshold_shift_V": -0.825, "largest_force_left_eV_per_angstrom": 0.054, "dopants": {"B": {"effective_coordination_number": 2.75, "oxygen_bond_angstrom": 1.351, "share_of_its_oxygens_on_Si": 0.07, "share_of_its_oxygens_on_Hf": 0.64}, "Ga": {"effective_coordination_number": 4.43, "oxygen_bond_angstrom": 1.879, "share_of_its_oxygens_on_Si": 0.0, "share_of_its_oxygens_on_Hf": 0.88}}, "Si_O_Si_bridges": 47, "oxygens_on_one_Si": 2, "O_O_bonds": 0}, "structure_from_the_learned_potentials": {"cell_angstrom": [10.5, 10.5, 29.0], "elements": "Si Si Si O O O O O Si O O O O O O O O O Si O Si O O O Si O O O O O Si O Si O O Si Si O Si Si Si O O O Si O O O Si O O Si O Si Si O O O O O O O O Si O O O Si Si O Si Si Hf O O Hf Hf O Hf O O O O O O Hf O Hf O Hf Hf O O Hf Hf O O O O Hf O O Hf O O O O Hf Hf Hf O Hf O O O O O Hf O O O O O Hf O Hf Hf O Hf O O O Hf O Hf O O O O O Hf O O O O O O B Ga O O B B O B O B O Ga O B O O O", "tags": "10100011001001011011010010101011010110001111011001101101000110010101100012212221222112122222121212221112112111221111212111212122111122222121112111111111111111111111", "positions_angstrom": [[4.876, 8.338, 11.472], [5.356, 6.507, 6.08], [5.456, 1.721, 9.45], [4.18, 5.397, 5.918], [1.628, 4.806, 5.847], [1.114, 8.47, 8.014], [4.511, 2.48, 10.559], [4.707, 4.062, 12.653], [8.049, 5.33, 6.291], [6.78, 2.412, 8.744], [0.016, 1.616, 13.074], [6.089, 2.103, 6.227], [2.906, 4.525, 8.143], [2.818, 2.155, 12.812], [0.042, 10.028, 6.215], [8.795, 2.976, 11.598], [4.733, 6.916, 12.288], [6.75, 5.894, 5.486], [2.897, 5.607, 9.35], [5.873, 9.342, 12.285], [1.043, 8.726, 6.421], [5.492, 8.0, 10.008], [2.514, 9.02, 5.862], [9.442, 9.755, 8.548], [0.628, 1.556, 9.735], [4.476, 9.098, 7.766], [3.457, 9.099, 11.155], [7.927, 3.803, 6.8], [1.789, 10.271, 12.701], [8.487, 1.21, 6.996], [9.83, 3.978, 10.855], [2.002, 0.808, 10.238], [0.017, 8.71, 9.171], [0.011, 4.855, 12.022], [3.513, 2.834, 6.206], [1.583, 1.21, 13.427], [9.282, 1.472, 11.984], [0.571, 7.324, 5.761], [4.574, 1.642, 6.579], [4.758, 7.742, 8.6], [4.314, 2.527, 12.194], [9.927, 0.868, 10.62], [6.122, 0.521, 10.337], [5.436, 1.451, 12.741], [0.358, 5.767, 6.2], [0.537, 3.128, 10.123], [0.858, 9.049, 10.496], [5.62, 6.753, 7.662], [9.351, 6.058, 8.726], [1.545, 5.887, 10.218], [9.03, 4.879, 9.784], [4.083, 9.208, 6.185], [4.04, 5.196, 10.424], [1.205, 5.93, 11.821], [9.804, 0.37, 7.419], [9.635, 7.408, 9.54], [4.896, 7.964, 5.46], [0.142, 5.61, 7.821], [4.504, 1.344, 8.184], [7.943, 0.618, 12.359], [2.556, 5.476, 12.597], [0.369, 1.413, 8.123], [4.37, 0.25, 5.761], [4.068, 5.434, 12.028], [9.456, 5.36, 5.465], [0.693, 7.277, 12.514], [3.315, 7.041, 8.766], [2.052, 9.914, 11.137], [6.378, 0.358, 11.936], [8.207, 6.273, 7.612], [3.06, 4.377, 6.519], [7.349, 2.369, 7.208], [8.25, 5.229, 16.114], [9.894, 5.194, 23.484], [6.397, 8.001, 23.539], [8.103, 10.147, 19.35], [1.147, 9.152, 23.108], [9.896, 10.444, 23.485], [8.145, 3.901, 23.112], [5.268, 10.004, 15.714], [1.146, 7.682, 21.717], [1.144, 5.157, 21.526], [2.894, 5.194, 23.479], [10.064, 1.063, 19.573], [1.751, 1.122, 15.055], [2.896, 1.318, 22.009], [10.228, 4.524, 16.469], [8.148, 9.151, 23.112], [6.393, 2.751, 23.54], [6.395, 1.315, 22.014], [1.145, 3.902, 23.107], [8.143, 2.43, 21.726], [6.407, 3.754, 19.696], [2.896, 6.568, 22.009], [8.07, 5.097, 19.412], [4.654, 10.407, 21.527], [6.283, 5.45, 16.417], [2.897, 8.004, 23.535], [4.651, 5.158, 21.528], [4.646, 3.901, 23.11], [4.619, 3.485, 17.878], [2.894, 6.282, 19.819], [1.097, 10.049, 19.383], [8.146, 7.681, 21.723], [1.111, 6.271, 15.521], [7.62, 10.325, 15.202], [8.145, 5.154, 21.529], [2.715, 7.468, 18.122], [10.467, 7.37, 14.349], [3.027, 2.238, 18.345], [4.648, 7.682, 21.721], [9.893, 1.315, 22.012], [2.991, 8.99, 19.459], [2.966, 3.747, 19.755], [10.317, 9.142, 15.028], [6.387, 6.226, 19.884], [8.145, 10.405, 21.53], [6.313, 2.329, 18.314], [6.395, 5.192, 23.486], [9.754, 3.793, 19.594], [4.489, 6.305, 17.719], [9.821, 9.064, 19.923], [1.144, 10.407, 21.525], [9.697, 2.461, 18.052], [9.899, 8.003, 23.535], [4.74, 10.084, 19.48], [4.649, 9.152, 23.11], [1.143, 2.43, 21.718], [1.138, 4.674, 19.492], [3.669, 8.699, 16.846], [6.399, 1.07, 19.939], [9.962, 6.292, 19.876], [6.397, 6.565, 22.013], [4.646, 2.432, 21.72], [9.895, 6.566, 22.011], [6.396, 10.442, 23.488], [2.897, 10.444, 23.478], [8.002, 1.162, 17.94], [2.894, 2.754, 23.533], [6.387, 9.1, 19.214], [4.705, 4.986, 19.395], [2.784, 1.002, 19.897], [9.896, 2.753, 23.537], [8.564, 6.34, 17.798], [1.421, 5.709, 17.735], [7.752, 3.49, 14.837], [1.8, 0.6, 17.435], [5.468, 6.465, 16.728], [9.709, 7.696, 18.57], [10.237, 1.09, 16.412], [6.206, 1.681, 15.685], [6.4, 0.186, 15.527], [0.743, 5.439, 16.536], [4.706, 0.966, 18.04], [4.851, 8.774, 16.213], [8.796, 6.466, 14.705], [1.12, 0.891, 16.268], [5.646, 7.668, 16.073], [9.163, 9.997, 16.103], [1.182, 3.042, 18.105], [6.993, 2.572, 15.179], [7.981, 3.67, 17.691], [8.768, 9.128, 17.652], [0.909, 8.374, 18.073]]}, "structure_after_r2SCAN": {"cell_angstrom": [10.5, 10.5, 29.0], "elements": "Si Si Si O O O O O Si O O O O O O O O O Si O Si O O O Si O O O O O Si O Si O O Si Si O Si Si Si O O O Si O O O Si O O Si O Si Si O O O O O O O O Si O O O Si Si O Si Si Hf O O Hf Hf O Hf O O O O O O Hf O Hf O Hf Hf O O Hf Hf O O O O Hf O O Hf O O O O Hf Hf Hf O Hf O O O O O Hf O O O O O Hf O Hf Hf O Hf O O O Hf O Hf O O O O O Hf O O O O O O B Ga O O B B O B O B O Ga O B O O O", "tags": "10100011001001011011010010101011010110001111011001101101000110010101100012212221222112122222121212221112112111221111212111212122111122222121112111111111111111111111", "positions_angstrom": [[4.88, 8.351, 11.464], [5.356, 6.507, 6.08], [5.462, 1.723, 9.438], [4.18, 5.397, 5.918], [1.628, 4.806, 5.847], [1.114, 8.47, 8.014], [4.546, 2.526, 10.526], [4.722, 4.087, 12.65], [8.049, 5.33, 6.291], [6.78, 2.412, 8.744], [0.023, 1.695, 12.955], [6.089, 2.103, 6.227], [2.906, 4.525, 8.143], [2.828, 2.204, 12.702], [0.042, 10.028, 6.215], [8.766, 2.981, 11.532], [4.724, 6.937, 12.284], [6.75, 5.894, 5.486], [2.897, 5.605, 9.35], [5.88, 9.353, 12.273], [1.043, 8.726, 6.421], [5.499, 8.001, 10.003], [2.514, 9.02, 5.862], [9.442, 9.755, 8.548], [0.647, 1.579, 9.719], [4.476, 9.098, 7.766], [3.469, 9.123, 11.138], [7.927, 3.803, 6.8], [1.792, 10.323, 12.664], [8.487, 1.21, 6.996], [9.833, 3.991, 10.848], [2.03, 0.839, 10.208], [0.017, 8.71, 9.171], [0.009, 4.86, 12.025], [3.513, 2.834, 6.206], [1.576, 1.296, 13.323], [9.273, 1.485, 11.906], [0.571, 7.324, 5.761], [4.574, 1.642, 6.579], [4.758, 7.742, 8.6], [4.338, 2.562, 12.15], [9.936, 0.873, 10.563], [6.094, 0.505, 10.313], [5.46, 1.482, 12.698], [0.358, 5.767, 6.2], [0.543, 3.147, 10.115], [0.871, 9.091, 10.47], [5.62, 6.753, 7.662], [9.351, 6.058, 8.726], [1.541, 5.864, 10.208], [9.025, 4.889, 9.781], [4.083, 9.208, 6.185], [4.034, 5.204, 10.431], [1.199, 5.94, 11.81], [9.804, 0.37, 7.419], [9.641, 7.408, 9.543], [4.896, 7.964, 5.46], [0.142, 5.61, 7.821], [4.504, 1.344, 8.184], [7.96, 0.597, 12.266], [2.548, 5.504, 12.604], [0.369, 1.413, 8.123], [4.37, 0.25, 5.761], [4.061, 5.457, 12.033], [9.456, 5.36, 5.465], [0.688, 7.343, 12.362], [3.315, 7.041, 8.766], [2.072, 9.946, 11.106], [6.385, 0.36, 11.907], [8.207, 6.273, 7.612], [3.06, 4.377, 6.519], [7.349, 2.369, 7.208], [8.072, 5.695, 15.829], [9.754, 5.683, 23.201], [6.258, 8.49, 23.256], [7.946, 10.648, 19.062], [1.008, 9.641, 22.825], [9.756, 10.933, 23.202], [8.005, 4.39, 22.83], [5.036, 10.536, 15.424], [1.006, 8.171, 21.435], [1.005, 5.647, 21.243], [2.755, 5.683, 23.197], [9.918, 1.553, 19.29], [1.714, 1.323, 14.938], [2.756, 1.807, 21.727], [10.064, 4.983, 16.212], [8.008, 9.64, 22.83], [6.253, 3.24, 23.257], [6.255, 1.804, 21.732], [1.006, 4.391, 22.825], [8.004, 2.92, 21.443], [6.265, 4.255, 19.413], [2.757, 7.057, 21.727], [7.918, 5.591, 19.128], [4.514, 10.896, 21.244], [6.115, 5.979, 16.089], [2.757, 8.493, 23.252], [4.512, 5.647, 21.245], [4.506, 4.391, 22.827], [4.463, 3.998, 17.622], [2.747, 6.763, 19.532], [0.94, 10.518, 19.13], [8.007, 8.17, 21.441], [0.853, 6.83, 15.32], [7.394, 10.948, 14.984], [8.005, 5.644, 21.247], [2.55, 7.959, 17.826], [10.249, 7.806, 14.038], [2.882, 2.734, 18.103], [4.509, 8.171, 21.439], [9.754, 1.805, 21.73], [2.856, 9.465, 19.155], [2.818, 4.229, 19.5], [10.006, 9.618, 14.62], [6.245, 6.723, 19.589], [8.005, 10.895, 21.247], [6.161, 2.832, 18.034], [6.256, 5.681, 23.204], [9.598, 4.279, 19.294], [4.346, 6.822, 17.43], [9.644, 9.548, 19.638], [1.004, 10.896, 21.243], [9.552, 2.953, 17.758], [9.759, 8.492, 23.253], [4.587, 10.586, 19.207], [4.51, 9.641, 22.828], [1.004, 2.92, 21.436], [0.993, 5.146, 19.224], [3.437, 9.174, 16.489], [6.258, 1.568, 19.654], [9.81, 6.783, 19.585], [6.258, 7.054, 21.731], [4.507, 2.922, 21.438], [9.755, 7.056, 21.729], [6.257, 10.931, 23.206], [2.758, 10.934, 23.196], [7.853, 1.667, 17.655], [2.754, 3.243, 23.251], [6.231, 9.604, 18.922], [4.555, 5.493, 19.111], [2.672, 1.485, 19.641], [9.756, 3.242, 23.254], [8.414, 6.828, 17.492], [1.282, 6.163, 17.466], [7.551, 3.955, 14.55], [1.627, 1.021, 17.301], [5.311, 6.998, 16.431], [9.539, 8.19, 18.276], [10.118, 1.498, 16.168], [5.932, 2.246, 15.463], [6.151, 0.753, 15.281], [0.547, 5.927, 16.298], [4.553, 1.463, 17.765], [4.642, 9.289, 15.905], [8.606, 6.873, 14.365], [0.989, 1.234, 16.105], [5.48, 8.211, 15.79], [8.954, 10.482, 15.796], [1.041, 3.516, 17.828], [6.753, 3.084, 14.918], [7.811, 4.168, 17.393], [8.599, 9.619, 17.356], [0.741, 8.847, 17.8]]}, "run_times": ["melt and quench of 2 cells with the learned potential PET-MAD, 64 runs (164 atoms): 2,203 to 5,410 s each on 4 vCPUs (AMD EPYC, Intel Xeon).", "r²SCAN relaxation, 128 runs (164 atoms): 99 to 746 s each on 16 vCPUs (AMD EPYC, Intel Xeon).", "HSE06 single point, 4 runs (164 atoms): 382 to 985 s each on 16 vCPUs (AMD EPYC, Intel Xeon)."]}